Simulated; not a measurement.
{"formula": "BaSrS2", "space_group": "R-3m", "property": "dielectric response", "method": {"name": "r²SCAN perturbation theory for the field, and r²SCAN+rVV10 finite displacements for the vibrations, at 0 K", "program": "dft", "known_error": "In our tests against measurements, in r²SCAN, electronic permittivities of main-group and closed-shell compounds were typically 4% too high (65 crystals), and static ones under 20 were 4% off (85, mostly measured at room temperature)."}, "notes": ["The indices and the reflectance, at normal incidence, hold well below the gap and above the vibrations, and the polarisability is by Clausius and Mossotti's relation. A single permittivity is a mean over directions, and the single index and the reflectance follow from the mean electronic permittivity. The principal indices are listed lowest first, and the birefringence is their spread.", "Tensors have x along a and y in the plane of a and b, and a Born tensor is that of the atom at its site's listed position, with a row for each direction of the field.", "The listed frequencies are harmonic, at Γ and transverse, with each degenerate set given once. Stability away from Γ wasn't calculated.", "The remaining notes are on the crystal's structure and ground state.", "The gap in r²SCAN+rVV10 is typically 20 to 30% too narrow, by our tests."], "structure": {"cell": {"a": 4.382, "c": 21.543}, "sites": [["Ba", "3a", 0, 0, 0], ["Sr", "3b", 0, 0, 0.5], ["S", "6c", 0, 0, 0.2453]], "relaxed_in": "r²SCAN+rVV10", "starting_structure": "a calculated one from the Alexandria database"}, "values": {"static_permittivity": 11.4, "electronic_permittivity": 4.39, "ionic_permittivity": 7.05, "refractive_index": 2.09, "principal_refractive_indices": [2.093, 2.093, 2.097], "birefringence": 0.004, "reflectance_below_the_gap": 0.125, "electronic_polarisability_Å3_per_formula_unit": 15.1, "static_permittivity_tensor": [[11.4, 0, 0], [0, 11.4, 0], [0, 0, 11.5]], "electronic_permittivity_tensor": [[4.38, 0, 0], [0, 4.38, 0], [0, 0, 4.4]], "born_charges_e": [{"site": "Ba", "mean": 2.56, "tensor": [[2.54, 0, 0], [0, 2.54, 0], [0, 0, 2.61]]}, {"site": "Sr", "mean": 2.38, "tensor": [[2.39, 0, 0], [0, 2.39, 0], [0, 0, 2.35]]}, {"site": "S", "mean": -2.47, "tensor": [[-2.46, 0, 0], [0, -2.46, 0], [0, 0, -2.48]]}], "infrared_active_frequencies_cm-1": [90, 154, 171, 175], "permittivity_that_each_adds": [0.12, 0.6, 4.57, 1.76], "other_optical_frequencies_cm-1": [181, 242], "highest_polar_longitudinal_frequency_cm-1": 275}, "ground_state": {"method": "r²SCAN+rVV10", "program": "dft", "energy_above_hull_meV_per_atom": 13, "magnetic_order": "none"}, "notes_on_the_results": {"notes": ["Of the 7.05 that the ions add to the mean permittivity, 4.57 comes from the vibration at 171 cm⁻¹ (kinetic energy 75% S and 18% Sr), 1.76 from that at 175 cm⁻¹ (56% S and 44% Sr) and 0.60 from that at 154 cm⁻¹ (52% Ba, 26% Sr and 22% S). The lowest vibration that adds 0.1 or more is at 90 cm⁻¹ (52% Sr and 46% Ba), and adds 0.12. The polar vibrations' mean frequency, weighted by what each adds and taken over inverse squares, is 167 cm⁻¹.", "The lowest optical vibration's kinetic energy is 52% Sr and 46% Ba, and the highest one's 100% S.", "The structure's symmetry forbids piezoelectricity."]}, "run_times": {"this_property": ["r²SCAN+rVV10 finite-difference Γ-point phonons with their ground state (4 atoms, 108 k-points): 16 s on 4 vCPUs (Intel Xeon).", "r²SCAN DFPT permittivity and Born charges with their ground state (4 atoms, 108 k-points, further k-points of its own for the field's response): 11 s on 4 vCPUs (Intel Xeon).", "Together these used 1.8 vCPU-minutes."]}}